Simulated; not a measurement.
{"formula": "ZnSb2O4", "space_group": "P4_2/mbc", "property": "point defect", "of": {"defect": "N on O's site", "site": ["O", "8g", 0.1806, 0.6806, 0.25]}, "method": {"name": "r²SCAN supercell at one k-point, searched from several starting structures in PBEsol, relaxed in VASP, given its energies by single points in our DFT code, corrected for its size, and set against HSE06's band edges", "program": "VASP 6.6.1 for the supercells' structures, with our DFT code for their energies, our DFT code for the band edges and the permittivity, and pydefect 0.10.1 for the correction", "known_error": "Twenty-four acceptors' levels were 0.26 eV from measured ones on average, and mostly too deep, and localised holes were up to 0.8 eV too deep; formation energies were 0.5 eV off for Schottky and Frenkel pairs, nearly all in halides, and a like calculation of neutral oxygen vacancies was 0.8 eV off. All those tests but the oxygen vacancies' had VASP's energies for the supercells, and not our DFT code's. The cells weren't relaxed again in our DFT code, which would usually change the energies only slightly."}, "notes": ["N₂ and O₂ are taken as no richer than at 1000 K and 1 bar, and all else is at 0 K.", "The remaining notes are on the crystal's structure and ground state.", "The gap in r²SCAN is typically 20 to 30% too narrow, by our tests."], "caution": "Some of these results are doubtful; see the notes after them.", "values": {"host_band_gap_eV": 3.63, "stable_charges": null, "transition_levels": [{"charges": "+3/+2", "above_valence_band_eV": null, "below_conduction_band_eV": null}, {"charges": "+2/+1", "above_valence_band_eV": null, "below_conduction_band_eV": null}, {"charges": "+1/0", "above_valence_band_eV": null, "below_conduction_band_eV": null}, {"charges": "0/-1", "above_valence_band_eV": 1.29, "below_conduction_band_eV": 2.33, "kind": "hole localised at the defect"}], "formation_energy_with_fermi_level_at_valence_band_top_eV": {"+3": null, "+2": null, "+1": null, "0": 3.06, "-1": 4.35}, "formation_energy_with_fermi_level_in_mid_gap_eV": 2.54, "growth_for_these_energies": {"favours_the_defect": "most", "chemical_potentials_from_elements_at_0_K_eV": {"N": -1.03, "O": -2.36}, "in_equilibrium_with": ["N₂ gas at 1000 K and 1 bar", "elemental Sb", "solid ZnO from the Materials Project"]}, "unpaired_electrons": {"+3": null, "+2": null, "+1": 0, "0": 1, "-1": 0}}, "structure": {"cell": {"a": 8.559, "c": 5.949}, "sites": [["Zn", "4d", 0, 0.5, 0.25], ["Sb", "8h", 0.1633, 0.1782, 0], ["O", "8g", 0.1806, 0.6806, 0.25], ["O", "8h", 0.138, 0.4043, 0]], "relaxed_in": "r²SCAN", "starting_structure": "a measured one from the Crystallography Open Database"}, "ground_state": {"method": "r²SCAN", "program": "our DFT code", "energy_above_hull_meV_per_atom": 0, "magnetic_order": "none"}, "notes_on_the_results": {"notes": ["Charges from +3 to −1 were calculated, in a supercell of 56 atoms whose images lie 10.4 Å apart. There, at one mean-value k-point, away from Γ, VASP relaxed 20 defect structures with PBEsol, and then, with r²SCAN, the best at each charge that the defect held. A relaxation stops, often at its first step in the second functional, once it is predicted to gain under 4 meV more in the first or 8 meV in the second, and that gain is counted. One that runs out of steps may have up to 50 meV left. The size correction (after Kumagai and Oba) uses a static permittivity of 10.3 to 11.8 by axis. Of two sites it is on the one that is lowest at a charge of −1, by 0.34 eV in PBEsol. Its other charges were started only there, and on another site its levels may differ.", "Aligned by the mean electrostatic potential, HSE06's valence-band top lies 0.43 eV below r²SCAN's, and its conduction-band bottom 0.18 eV above r²SCAN's, whose gap is 3.02 eV with the supercell's settings. These values leave out spin–orbit coupling, which hardly changes the ground state's gap. Unless it is said below, a deep level stays put while those edges move, so its depth changes by that edge's shift.", "The formation energies and levels are from single points in our DFT code with r²SCAN, at the same k-point, on the structures that VASP relaxed: the perfect cell's and the defect's at charges of +3, +2, +1, 0 and −1, and also as the trapped hole distorts it. The elements' energies are our DFT code's too, as the chemical potentials are. The structures, the spins, the orbitals that decide which states count and the relaxation that follows a capture are VASP's. So are r²SCAN's own gap and band edges above, and the energy by which the perfect crystal traps a carrier, which therefore compares only roughly with the energies here.", "At the level (0/−1) the hole is localised on a single N (one with 2 Sb and 1 Zn neighbours). Its energy is taken from the orbital that it empties, in the distorted cell with that orbital filled, since r²SCAN would spread it out, and moves with the valence-band top from r²SCAN to HSE06. In our tests holes that spread this far over their neighbours came out 0.2 to 0.3 eV too deep in a cell of the usual size.", "At a charge of −1, it has 2 Sb at 2.00 Å and 1 Zn at 2.05 Å, where O had 2 Sb at 2.00 Å and 1 Zn at 2.19 Å, and lies 0.3 Å off the site. At a charge of +2, with one unpaired electron and 88% of the atoms' spin on one N and one O, it has 1 O at 1.33 Å and 2 Sb at 2.14 to 2.19 Å, where O had 2 Sb at 2.00 Å and 1 Zn at 2.19 Å (of which 1 Zn is now 2.80 Å away), and lies 0.6 Å off the site, and one O atom has moved 1.4 Å towards the defect's site. At a charge of +3, with two unpaired electrons and 75% of the atoms' spin on one N and one O, it has 1 O at 1.27 Å, where O had 2 Sb at 2.00 Å and 1 Zn at 2.19 Å (of which 1 Zn is now 2.85 Å away and 2 Sb are now 2.30 to 2.37 Å away), and lies 0.9 Å off the site, and one O atom has moved 1.3 Å towards the defect's site. At a charge of 0 the defect has the localised hole. 43% of its orbital is on one N, with 20% in all on two Sb nearby. The N's 2 bonds to Sb, of 2.00 Å, lengthen by 0.01 Å, and its bond to Zn, of 2.05 Å, lengthens by 0.03 Å. The N moves 0.31 Å relative to those neighbours.", "The following capture's numbers are only for information, and aren't settled, since the carrier is loosely trapped, and in GaN such a one's emission came out 0.8 eV too low. At a charge of 0 the defect can capture an electron from the conduction-band bottom, which frees 2.33 eV. The atoms then move, by 3.2 amu^½ Å in mass-weighted distance, and give 0.42 eV to phonons, so the emission peaks at 1.91 eV. Of that relaxation, 0.26 eV is the correction for the cell's size, mostly for the ions' polarisation beyond it. The motion and its forces are only those within the cell. By the forces that set off that motion, the phonons' mean energy is 59 meV, and so the Huang–Rhys factor is 7.1. That makes the band 0.37 eV wide at half its height in the cold, and 0.41 eV at 300 K. The two states' parabolas cross 2.2 eV up, which is the classical barrier to capture without light. Any error in HSE06's gap passes into these energies.", "At a charge of −1 at least one starting structure didn't settle, or rearranged the whole cell, and is left out.", "The closed shell at a charge of +1 came out unstable beside a stable open one, from whose structure it wasn't started. So a lower form or spin of it may have been missed, and its energy and levels aren't settled. By this method a hole also traps itself in the perfect crystal, by 0.32 eV, so no more than the rest of its depth binds it to the defect.", "These numbers aren't settled, and are only for information. With the Fermi level at the valence-band top, the formation energy came out at 3.26 eV at a charge of +1.", "By this method, the last hole at a charge of +3 is bound hardly more deeply, if at all, than one that traps itself in the perfect crystal, which gains 0.32 eV with its self-interaction avoided. So it may belong or pass to the host, and that charge may not be stable. Its structure at a charge of +1 isn't described here, and may differ by bonds that are broken or made. Each charge's spin was chosen at a k-point that splits degenerate levels, and in PBEsol unless another came close there, so a higher one may be the true one. Only the nearest neighbours are listed, so longer bonds may be left out. HSE06 often makes so wide a gap too narrow, by a few tenths of an eV or, in the widest, by over 2 eV, so levels may lie further from one edge or both than is given, and one just inside the true gap may be missed. The edges' error also passes into the formation energies of charged states, and of those with a shallow or localised carrier.", "With two or more holes, this defect may have a lower structure than the search found, since the atoms around it can then bond or move in more ways than were tried. So the values that this is likeliest to change aren't given, and the others are for the structures that were found.", "The remaining notes are on the crystal's structure and ground state.", "Learned potentials relaxed some other structures of this formula and put them higher, and DFT didn't calculate them, so one may still be lower."]}, "run_times": {"this_property": ["Our DFT code, r²SCAN single point (28 atoms, 24 k-points): 15 s on 4 vCPUs (AMD EPYC).", "Our DFT code, HSE06 single point with band energies (28 atoms, 16 k-points, bands at 2 k-points): 1.8 min on 16 vCPUs (AMD EPYC).", "Our DFT code, r²SCAN single point with band energies (28 atoms, 54 k-points, bands at 4 k-points): 21 s on 4 vCPUs (AMD EPYC).", "Our DFT code, r²SCAN DFPT Γ-point phonons, permittivity and Born charges with their ground state (28 atoms, 24 k-points, further k-points of its own for the field's response): 74 s on 16 vCPUs (AMD EPYC).", "pydefect, finite-size charge corrections, 31 runs: 2 to 4 s each on 4 vCPUs (AMD EPYC), summing to 71 s.", "Our DFT code, r²SCAN single point, 7 runs (56 atoms, 1 k-point): from 12 s (charged cell) to 27 s (spin-polarised) on 4 vCPUs (Intel Xeon), summing to 2.2 min.", "Our DFT code, r²SCAN single point with band energies (28 atoms, 54 k-points, bands at 12 k-points): 39 s on 4 vCPUs (Intel Xeon).", "Its runs, timed or not, include those on the perfect crystal, and any on an element, but not those behind its hull of competing phases."]}}